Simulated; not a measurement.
{"formula": "KNaMg2P2", "space_group": "P4mm", "property": "band gap", "method": {"name": "HSE06, without phonons or spin–orbit coupling, but for the values that name the coupling", "program": "dft", "known_error": "In our tests on 150 semiconductors to which it gave 1 to 4 eV, HSE06 missed the measured gap by 0.3 eV on average, and was up to about 1 eV too narrow in ionic ones."}, "values": {"band_gap_eV": 2.19, "gap_type": "direct", "valence_top_at": "Γ", "conduction_bottom_at": "Γ", "least_direct_gap_eV": 2.19, "band_gap_with_spin_orbit_eV": 2.17}, "structure": {"cell": {"a": 4.38, "c": 7.285}, "sites": [["K", "1a", 0, 0, 0], ["Na", "1b", 0.5, 0.5, 0.277], ["Mg", "2c", 0.5, 0, 0.6309], ["P", "1a", 0, 0, 0.4361], ["P", "1b", 0.5, 0.5, 0.8267]], "relaxed_in": "r²SCAN", "starting_structure": "a calculated one from the Open Quantum Materials Database"}, "ground_state": {"method": "r²SCAN", "program": "dft", "energy_above_hull_meV_per_atom": 20, "band_gap_eV": 2.02, "magnetic_order": "none"}, "notes_on_the_results": {"notes": ["The gap with spin–orbit coupling is HSE06's, less the 0.02 eV that the coupling takes from the gap in r²SCAN on this structure."]}, "run_times": {"this_property": ["HSE06 single point (6 atoms, 64 k-points): 8 s on 16 vCPUs (Intel Xeon).", "r²SCAN+SOC single point with band energies (6 atoms, 64 k-points, with a search for the band edges over many further k-points): 11 s on 16 vCPUs (Intel Xeon).", "Together these used 5.1 vCPU-minutes.", "Of these, the runs added for a study of the band edges with spin–orbit coupling (methods run: r²SCAN+SOC) used 2.9 vCPU-minutes.", "A calculation may also rest on runs that weren't added for it."]}}